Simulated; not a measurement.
{"formula": "Zn3Ga2(SeO3)6", "space_group": "P2_1/c", "property": "electric field gradients and quadrupole couplings", "method": {"name": "r²SCAN", "program": "dft", "known_error": "In our tests on 74 crystals, 83 quadrupole couplings of various elements lay typically 10% from the measured ones, and within 25% four times in five, though small ones can be far off."}, "notes": ["The gradients are for atoms at rest. Vzz is the tensor's principal value of largest size. A coupling is the size of eQVzz/h, for the isotope's tabulated quadrupole moment Q (Stone, IAEA, INDC(NDS)-0833, 2021). A site's number counts its element's sites in the structure's order.", "The remaining notes are on the crystal's structure and ground state.", "The gap in r²SCAN is typically 20 to 30% too narrow, by our tests."], "structure": {"cell": {"a": 12.329, "b": 8.303, "c": 7.668, "beta": 96.14}, "sites": [["Zn", "2a", 0, 0, 0], ["Zn", "4e", 0.1248, 0.1004, 0.3822], ["Ga", "4e", 0.3293, 0.5054, 0.1401], ["Se", "4e", 0.1057, 0.6805, 0.1839], ["Se", "4e", 0.2827, 0.0974, 0.0531], ["Se", "4e", 0.4549, 0.6969, 0.8647], ["O", "4e", 0.0017, 0.7404, 0.5423], ["O", "4e", 0.0242, 0.5262, 0.2392], ["O", "4e", 0.1668, 0.0399, 0.1401], ["O", "4e", 0.1805, 0.5886, 0.034], ["O", "4e", 0.2501, 0.0227, 0.8492], ["O", "4e", 0.2544, 0.1998, 0.517], ["O", "4e", 0.3661, 0.7306, 0.1974], ["O", "4e", 0.3846, 0.5288, 0.9151], ["O", "4e", 0.4517, 0.1079, 0.7563]], "relaxed_in": "r²SCAN", "starting_structure": "a guess, made by putting other elements into another crystal's structure, and relaxing or resizing it with learned potentials"}, "values": {"sites": {"Zn1": {"Vzz_1e21_V_per_m2": 7.64, "asymmetry": 0.3, "isotope": "67Zn", "quadrupole_coupling_size_MHz": 22.5, "highest_NQR_line_MHz": 6.65}, "Zn2": {"Vzz_1e21_V_per_m2": -5.05, "asymmetry": 0.56, "isotope": "67Zn", "quadrupole_coupling_size_MHz": 14.9, "highest_NQR_line_MHz": 4.24}, "Ga": {"Vzz_1e21_V_per_m2": 3.81, "asymmetry": 0.24, "Vzz_axis": "towards a neighbouring O", "isotope": "69Ga", "quadrupole_coupling_size_MHz": 15.7, "highest_NQR_line_MHz": 7.95}, "Se1": {"Vzz_1e21_V_per_m2": -36.6, "asymmetry": 0.03}, "Se2": {"Vzz_1e21_V_per_m2": -35.7, "asymmetry": 0.15}, "Se3": {"Vzz_1e21_V_per_m2": -34.4, "asymmetry": 0.03}, "O1": {"Vzz_1e21_V_per_m2": 13.2, "asymmetry": 0.5, "isotope": "17O", "quadrupole_coupling_size_MHz": 8.17, "highest_NQR_line_MHz": 2.35}, "O2": {"Vzz_1e21_V_per_m2": 13.5, "asymmetry": 0.28, "isotope": "17O", "quadrupole_coupling_size_MHz": 8.34, "highest_NQR_line_MHz": 2.46}, "O3": {"Vzz_1e21_V_per_m2": 14.0, "asymmetry": 0.45, "isotope": "17O", "quadrupole_coupling_size_MHz": 8.67, "highest_NQR_line_MHz": 2.51}, "O4": {"Vzz_1e21_V_per_m2": 13.0, "asymmetry": 0.45, "isotope": "17O", "quadrupole_coupling_size_MHz": 8.07, "highest_NQR_line_MHz": 2.34}, "O5": {"Vzz_1e21_V_per_m2": 14.9, "asymmetry": 0.25, "isotope": "17O", "quadrupole_coupling_size_MHz": 9.19, "highest_NQR_line_MHz": 2.73}, "O6": {"Vzz_1e21_V_per_m2": 13.1, "asymmetry": 0.62, "isotope": "17O", "quadrupole_coupling_size_MHz": 8.1, "highest_NQR_line_MHz": 2.28}, "O7": {"Vzz_1e21_V_per_m2": 14.2, "asymmetry": 0.3, "isotope": "17O", "quadrupole_coupling_size_MHz": 8.79, "highest_NQR_line_MHz": 2.59}, "O8": {"Vzz_1e21_V_per_m2": 14.3, "asymmetry": 0.37, "isotope": "17O", "quadrupole_coupling_size_MHz": 8.83, "highest_NQR_line_MHz": 2.58}, "O9": {"Vzz_1e21_V_per_m2": 13.8, "asymmetry": 0.47, "isotope": "17O", "quadrupole_coupling_size_MHz": 8.51, "highest_NQR_line_MHz": 2.46}}}, "ground_state": {"method": "r²SCAN", "program": "dft", "energy_above_hull_meV_per_atom": 0, "magnetic_order": "none"}, "notes_on_the_results": {"notes": ["By Löwdin's projections, Ga's p orbital along the axis of Vzz holds 0.44 electrons, and the two across it 0.44 each on average. These counts move charge from anions to cations, so they compare only between sites with like neighbours, and to about 0.03 electron. In our tests an imbalance of under 0.2 electron followed the gradient poorly."]}, "run_times": {"this_property": ["r²SCAN single point with electric field gradients (58 atoms, 60 k-points): 70 s on 16 vCPUs (Intel Xeon).", "r²SCAN single point (58 atoms, 60 k-points): 42 s on 16 vCPUs (AMD EPYC).", "Together these used 30 vCPU-minutes."]}}